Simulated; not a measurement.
{"material": "amorphous Hf₇₉Al₂₁ oxide", "family": "amorphous high-κ oxides", "design": {"base": "Hf", "second": "Al", "second_percent": 21, "third": null, "third_percent": 0, "fourth": null, "fourth_percent": 0, "nitrogen": 0}, "nominal_atomic_percent": {"Al": 7.25, "Hf": 27.29, "O": 65.46}, "method": "One cell of this glass, which learned potentials quenched from the melt and DFT then relaxed. One cell's values scatter about the glass's. Springs kept the hot anions from pairing. So fast a quench leaves more disorder than a real glass has, and the composition may really crystallise or unmix. VASP then calculated the cells in r²SCAN+rVV10 at one k-point, without spin. A cell counts as relaxed if no force is over 0.15 eV/Å. A learned potential proposes how the ions follow a strain or a field, and directions in which it slides are pinned. That can leave one cell's modulus a fifth too high. The moduli are Voigt's averages, an upper bound. Neighbours are counted within 1.32 times the cation's usual distance to its three nearest anions, and their means are over the cations. The mean bond length averages each kind of bond's median. The formation energy is from the elements' crystals and molecules, whose runs had their own cutoff and k-meshes, with no correction. The electrons' responses are plain r²SCAN's. The spectrum is of independent electrons on a finer mesh, with the empty bands raised by HSE06's shift. Tauc's line is fitted where α is 30,000 to 200,000 per cm, and no gap is given where it ends well below the cells' lowest transitions. The index is at 633 nm, from ε∞ in a finite field, with that spectrum's dispersion.", "check_against_measurements": {"summary": "Against measurements on dense films and bulk glasses of oxides and oxynitrides, this method's mean error, and its root-mean-square error in a change, were: density 1% low and 5% (45 cases); Young's modulus 18% low and 21% (29 cases); index 1% high and 3% (34 cases); dielectric constant κ 3% low and 37% (76 cases); Tauc gap 13% low and 23% (31 cases, and 1 with no value). Over amorphous materials of all sorts, they were 1% high and 2% for 50 bond lengths, and 1% high and 13% for 53 coordination numbers. No formation energy or thermal conductivity was compared.", "properties": {"density": {"bar": "met", "least_change_taken_as_resolved": "12%"}, "Young's modulus": {"bar": "missed, with an error in a change of 21% (23% among films), against a bar of 11% and 64% for predicting no change", "least_change_taken_as_resolved": "26%"}, "refractive index": {"bar": "missed, with an error in a change of 4.1% among films, against a bar of 3.5% and 19% for predicting no change", "least_change_taken_as_resolved": "7%"}, "dielectric constant κ": {"bar": "missed, with an error in a change of 37% (45% among films), against a bar of 15% and 90% for predicting no change", "least_change_taken_as_resolved": "57%"}, "Tauc gap": {"bar": "missed, with an error in a change of 23%, against a bar of 9% and 39% for predicting no change", "least_change_taken_as_resolved": "26%"}, "mean bond length": {"bar": "missed, with an error in a change of 2.7% among films, against a bar of 2% and 22% for predicting no change", "least_change_taken_as_resolved": "4%"}, "mean coordination number": {"bar": "missed, with an error in a change of 13% (15% among films), against a bar of 10% and 69% for predicting no change", "least_change_taken_as_resolved": "17%"}}}, "atoms_in_the_cell": {"Al": 6, "Hf": 27, "O": 63}, "density_g_per_cm3": 8.565, "youngs_modulus_gpa": 154.804, "mean_coordination": 6.091, "mean_bond_length_angstrom": 2.078, "formation_energy_ev_per_atom": -3.635, "static_dielectric_constant": 15.523, "refractive_index": 2.03, "tauc_gap_ev": 5.514, "bulk_modulus_gpa": 134.851, "shear_modulus_gpa": 59.145, "electronic_dielectric_constant": 4.01, "hse06_gap_between_levels_at_gamma_ev": 5.329, "failures": [], "structure_from_the_learned_potential": {"cubic_cell_side_angstrom": 10.539, "positions_angstrom": {"Al": [[2.074, 2.518, 1.174], [3.781, 4.238, 5.475], [9.667, 6.695, 5.534], [5.028, 6.6, 0.736], [4.184, 8.656, 3.205], [2.485, 0.491, 6.926]], "Hf": [[3.859, 10.514, 0.604], [9.307, 9.752, 6.318], [4.731, 5.802, 8.398], [7.938, 3.99, 7.149], [0.813, 0.679, 3.636], [1.118, 8.55, 1.407], [1.052, 5.592, 0.565], [3.418, 5.438, 2.885], [3.098, 2.938, 8.446], [6.284, 3.695, 3.722], [7.841, 5.437, 10.013], [2.753, 8.251, 9.125], [8.846, 2.083, 4.426], [7.158, 0.744, 9.372], [3.897, 1.476, 3.906], [8.843, 5.83, 2.785], [5.284, 3.122, 0.571], [0.195, 0.517, 9.663], [6.692, 10.244, 3.556], [0.386, 4.424, 7.838], [9.136, 2.656, 1.27], [6.772, 6.994, 5.158], [2.081, 7.584, 5.951], [0.977, 4.176, 4.96], [5.948, 1.259, 6.436], [8.512, 8.351, 0.714], [6.93, 8.21, 8.325]], "O": [[1.623, 4.34, 9.406], [2.404, 1.263, 2.388], [3.291, 1.987, 10.527], [7.004, 1.711, 3.318], [3.034, 9.073, 1.791], [4.018, 1.384, 7.428], [1.539, 1.367, 8.253], [4.804, 2.746, 2.514], [6.077, 6.781, 9.835], [2.335, 0.806, 5.136], [5.005, 4.964, 1.475], [7.059, 5.571, 3.711], [5.731, 7.07, 7.08], [6.696, 4.916, 8.409], [7.604, 6.487, 1.244], [2.258, 4.207, 1.561], [4.831, 10.406, 2.571], [10.192, 0.695, 5.286], [2.493, 5.726, 4.948], [8.436, 3.703, 3.019], [8.534, 7.211, 9.299], [7.933, 8.295, 6.577], [8.241, 5.743, 6.21], [4.392, 9.229, 9.764], [3.676, 6.584, 10.078], [5.064, 0.224, 5.001], [0.576, 9.407, 3.071], [0.089, 8.265, 5.832], [0.462, 5.968, 6.665], [10.106, 9.544, 0.366], [9.468, 1.171, 2.646], [4.472, 3.996, 9.537], [1.186, 7.331, 10.05], [3.078, 6.893, 7.605], [1.929, 9.969, 10.265], [7.063, 2.211, 7.935], [9.549, 10.394, 8.134], [7.279, 3.529, 0.462], [6.4, 10.214, 7.746], [5.84, 8.441, 4.161], [10.345, 5.612, 4.18], [9.778, 4.667, 0.956], [2.782, 3.493, 4.131], [7.682, 9.363, 2.154], [1.936, 6.608, 2.076], [8.847, 1.393, 10.219], [9.181, 4.33, 8.804], [3.088, 8.404, 4.552], [10.059, 7.149, 1.557], [2.293, 9.312, 7.326], [0.504, 2.115, 0.515], [8.577, 7.413, 4.232], [9.821, 3.449, 6.28], [5.69, 1.122, 0.101], [7.318, 9.383, 9.971], [1.886, 3.539, 6.76], [4.543, 7.15, 2.329], [7.274, 3.048, 5.462], [4.896, 2.733, 5.197], [4.88, 5.157, 4.426], [4.177, 4.298, 7.174], [7.733, 0.33, 5.358], [0.266, 2.768, 3.813]]}}, "structure_relaxed_by_dft": {"cubic_cell_side_angstrom": 10.51, "positions_angstrom": {"Al": [[2.08, 2.508, 1.183], [3.754, 4.22, 5.474], [9.621, 6.684, 5.518], [5.034, 6.584, 0.746], [4.188, 8.641, 3.196], [2.454, 0.508, 6.909]], "Hf": [[3.871, 10.486, 0.587], [9.274, 9.731, 6.314], [4.704, 5.791, 8.389], [7.903, 3.974, 7.132], [0.795, 0.674, 3.628], [1.127, 8.525, 1.423], [1.059, 5.581, 0.557], [3.411, 5.425, 2.884], [3.098, 2.937, 8.431], [6.261, 3.688, 3.704], [7.83, 5.41, 9.987], [2.742, 8.244, 9.102], [8.826, 2.093, 4.44], [7.162, 0.73, 9.338], [3.884, 1.465, 3.889], [8.814, 5.823, 2.778], [5.273, 3.107, 0.571], [0.189, 0.527, 9.658], [6.696, 10.222, 3.541], [0.388, 4.374, 7.792], [9.118, 2.648, 1.298], [6.716, 6.952, 5.132], [2.065, 7.572, 5.931], [0.977, 4.168, 4.922], [5.919, 1.25, 6.422], [8.501, 8.321, 0.691], [6.9, 8.186, 8.293]], "O": [[1.624, 4.323, 9.36], [2.395, 1.24, 2.382], [3.295, 1.989, 10.502], [6.976, 1.719, 3.296], [3.045, 9.044, 1.778], [3.998, 1.366, 7.416], [1.509, 1.393, 8.232], [4.777, 2.746, 2.507], [6.061, 6.759, 9.8], [2.328, 0.82, 5.126], [5.011, 4.947, 1.478], [7.021, 5.565, 3.661], [5.707, 7.03, 7.05], [6.674, 4.897, 8.389], [7.576, 6.476, 1.228], [2.27, 4.197, 1.545], [4.834, 10.386, 2.553], [10.181, 0.7, 5.299], [2.487, 5.72, 4.93], [8.415, 3.696, 3.032], [8.52, 7.181, 9.259], [7.908, 8.268, 6.548], [8.202, 5.717, 6.178], [4.409, 9.19, 9.722], [3.66, 6.569, 10.073], [5.061, 0.217, 4.977], [0.563, 9.362, 3.085], [0.076, 8.239, 5.826], [0.457, 5.925, 6.627], [10.096, 9.529, 0.378], [9.42, 1.139, 2.672], [4.468, 3.993, 9.52], [1.181, 7.321, 10.027], [3.068, 6.882, 7.581], [1.946, 9.957, 10.231], [7.04, 2.204, 7.912], [9.477, 10.384, 8.139], [7.264, 3.52, 0.477], [6.384, 10.181, 7.713], [5.825, 8.429, 4.148], [10.308, 5.601, 4.17], [9.75, 4.65, 0.951], [2.782, 3.506, 4.089], [7.656, 9.319, 2.132], [1.936, 6.594, 2.078], [8.827, 1.4, 10.215], [9.162, 4.304, 8.768], [3.082, 8.391, 4.537], [10.041, 7.119, 1.548], [2.258, 9.3, 7.308], [0.509, 2.105, 0.539], [8.539, 7.393, 4.214], [9.788, 3.413, 6.236], [5.688, 1.112, 0.093], [7.3, 9.348, 9.938], [1.904, 3.517, 6.704], [4.545, 7.128, 2.334], [7.232, 3.044, 5.449], [4.856, 2.722, 5.194], [4.884, 5.161, 4.467], [4.161, 4.284, 7.169], [7.723, 0.334, 5.337], [0.267, 2.764, 3.754]]}}, "run_times": ["melt and quench on the learned potential PET-MAD-S 1.6 (with VASP's single points, to correct its pressure), 5 runs (96 to 104 atoms): 5,261 to 7,841 s each on 4 vCPUs (AMD EPYC).", "r²SCAN+rVV10 relaxation in VASP, 6 runs (96 to 104 atoms): 256 to 1,187 s each on 16 vCPUs (AMD EPYC, Intel Xeon).", "r²SCAN response to a field in VASP, 4 runs (96 to 101 atoms): 725 to 1,864 s each on 16 vCPUs (AMD EPYC, Intel Xeon).", "r²SCAN+rVV10 force constants in VASP, 4 runs (96 to 101 atoms): 453 to 807 s each on 16 vCPUs (AMD EPYC, Intel Xeon).", "r²SCAN+rVV10 elastic constants in VASP, 5 runs (96 to 104 atoms): 769 to 1,351 s each on 16 vCPUs (AMD EPYC, Intel Xeon).", "HSE06 levels in VASP, 4 runs (96 to 101 atoms): 159 to 377 s each on 16 vCPUs (AMD EPYC, Intel Xeon).", "r²SCAN optical spectrum in VASP, 4 runs (96 to 101 atoms): 460 to 666 s each on 16 vCPUs (Intel Xeon).", "melt and quench on the learned potential PET-MAD-S 1.6 (96 atoms): 6,806 s on 4 vCPUs (AMD EPYC).", "r²SCAN+rVV10 elastic constants in VASP, with no result: 979 s on 16 vCPUs (AMD EPYC)."]}